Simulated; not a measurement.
{"material": "amorphous CaHfO₃ on 4H-SiC", "family": "amorphous insulators on GaN and silicon carbide", "design": {"channel": "4H-SiC", "host": "Ca", "guest": "Hf", "share": 0.5, "nitrogen": 0}, "what": "one periodic stack of amorphous CaHfO₃ and 4H-SiC(0001), with two interfaces", "formula": "Ca19Hf19C120H24O69Si120", "method": "Quenched from the melt with the learned potential PET-MAD, and partly relaxed in r²SCAN with the channel's inner planes held. The barriers use this stack's line-up, HSE06 edges for the channel, and dielectric-dependent PBE0 edges for the vibrating glass. The channel is two mirrored halves, whose backs are capped with hydrogen and face each other across a gap.", "check_against_measurements": {"summary": "Barriers for holes were compared with 18 photoemission values from three groups, mostly of simple oxides on GaN. A change of insulator within one group's values was 0.63 eV off, against 1.03 eV for predicting no change, but among the metal oxides alone it was hardly better than predicting no change. Barriers for electrons failed the same check (1.6 eV off, no better than no change), and oxynitrides, the interface's own dipole and the other properties are unchecked.", "properties": {"barrier for holes": {"bar": "missed, with an error in a change of 0.63 eV, where 0.5 was allowed and predicting no change gives 1.03", "least_change_taken_as_resolved": "0.65 eV"}}, "failed": {"barrier for electrons": "an error in a change of 1.63 eV, against a bar of 0.50 and 1.60 for predicting no change"}}, "known_limit": "Against 12 measured cases on GaN and SiC, ten of this method's conduction edges were within about 0.8 eV, as often high as low. MgO's was about 3 eV too low, and that of an oxide of Al and Ti 1.5 eV too high. So a change in the barrier for electrons between insulators was no better than predicting none.", "caveats": ["By our own rule, a cell is partly crystallised if its cations' strongest Bragg peak is over half a perfect crystal's. Glassy ones have 0.15 to 0.4 of it, and some lie between.", "The hybrid's gaps of these glasses can miss those of real films by about 2 eV either way. Silica's is 9.9 eV against a measured 8.9 (Afanas'ev and Stesmans, 2000), and MgO's barriers on GaN are 2.3 eV for holes and 0.1 for electrons, against a measured 1.2 and 2.8 (Supardan and colleagues, 2019)."], "against_photoemission": "This very pair wasn't compared. In the check's Al₂Hf₂O₇ on 4H-SiC, the insulator's conduction edge over the channel's valence edge is 0.24 eV below one group's measured value, and the barrier for holes is 1.01 eV above one group's measured value. In the check's HfO₂ on 4H-SiC, the insulator's conduction edge over the channel's valence edge is 0.23 eV above one group's measured value, and the barrier for holes is 0.57 eV above one group's measured value. This design may miss by another amount.", "quench_ps": 13.8, "partly_crystallised": false, "strongest_bragg_peak_of_the_cations": 0.47, "barriers_ev": {"electrons": 0.772, "holes": 2.035}, "r2scan_gap_at_one_k_point_ev": 1.177, "largest_force_left_ev_angstrom": 0.123, "structure_from_learned_potential": {"lattice_angstrom": [[9.228, 5.328, 0.0], [-9.228, 5.328, 0.0], [0.0, 0.0, 47.245]], "sites_fractional": [["Si", 0.0058, 0.5076, 0.5815], ["Si", 0.1819, 0.8426, 0.5805], ["Si", 0.9982, 0.9995, 0.5801], ["Si", 0.1659, 0.3318, 0.5826], ["Si", 0.3396, 0.6753, 0.5818], ["Si", 0.3381, 0.172, 0.5815], ["Si", 0.5041, 0.5048, 0.5815], ["Si", 0.6687, 0.8333, 0.5791], ["Si", 0.5078, 0.0118, 0.5799], ["Si", 0.6746, 0.3404, 0.5784], ["Si", 0.8328, 0.6684, 0.5801], ["Si", 0.8343, 0.167, 0.5803], ["C", 0.1732, 0.6721, 0.5673], ["C", 0.3407, 0.0092, 0.5665], ["C", 0.1685, 0.1677, 0.5681], ["C", 0.3341, 0.5025, 0.5691], ["C", 0.5039, 0.84, 0.5673], ["C", 0.5026, 0.3374, 0.5675], ["C", 0.6675, 0.6677, 0.566], ["C", 0.8348, 0.0012, 0.5663], ["C", 0.6726, 0.172, 0.566], ["C", 0.8398, 0.5064, 0.5663], ["C", 0.006, 0.8356, 0.5682], ["C", 0.0024, 0.3362, 0.5683], ["Si", 0.1678, 0.6674, 0.5272], ["Si", 0.3345, 0.0018, 0.5267], ["Si", 0.1671, 0.167, 0.5274], ["Si", 0.333, 0.5004, 0.5279], ["Si", 0.5002, 0.8343, 0.527], ["Si", 0.4998, 0.3339, 0.5271], ["Si", 0.6664, 0.6663, 0.5266], ["Si", 0.8336, 0.0002, 0.5266], ["Si", 0.6676, 0.1672, 0.5264], ["Si", 0.8348, 0.5013, 0.5267], ["Si", 0.0012, 0.8335, 0.5274], ["Si", 0.0006, 0.3339, 0.5276], ["C", 0.1667, 0.5, 0.5135], ["C", 0.3333, 0.8333, 0.5135], ["C", 0.1667, 1.0, 0.5135], ["C", 0.3333, 0.3333, 0.5135], ["C", 0.5, 0.6667, 0.5135], ["C", 0.5, 0.1667, 0.5135], ["C", 0.6667, 0.5, 0.5135], ["C", 0.8333, 0.8333, 0.5135], ["C", 0.6667, 1.0, 0.5135], ["C", 0.8333, 0.3333, 0.5135], ["C", 0.0, 0.6667, 0.5135], ["C", 0.0, 0.1667, 0.5135], ["Si", 0.1667, 0.5, 0.4735], ["Si", 0.3333, 0.8333, 0.4735], ["Si", 0.1667, 1.0, 0.4735], ["Si", 0.3333, 0.3333, 0.4735], ["Si", 0.5, 0.6667, 0.4735], ["Si", 0.5, 0.1667, 0.4735], ["Si", 0.6667, 0.5, 0.4735], ["Si", 0.8333, 0.8333, 0.4735], ["Si", 0.6667, 1.0, 0.4735], ["Si", 0.8333, 0.3333, 0.4735], ["Si", 0.0, 0.6667, 0.4735], ["Si", 0.0, 0.1667, 0.4735], ["C", 0.1667, 0.6667, 0.4601], ["C", 0.3333, 0.0, 0.4601], ["C", 0.1667, 0.1667, 0.4601], ["C", 0.3333, 0.5, 0.4601], ["C", 0.5, 0.8333, 0.4601], ["C", 0.5, 0.3333, 0.4601], ["C", 0.6667, 0.6667, 0.4601], ["C", 0.8333, 0.0, 0.4601], ["C", 0.6667, 0.1667, 0.4601], ["C", 0.8333, 0.5, 0.4601], ["C", 0.0, 0.8333, 0.4601], ["C", 0.0, 0.3333, 0.4601], ["Si", 0.1667, 0.6667, 0.4202], ["Si", 0.3333, 0.0, 0.4202], ["Si", 0.1667, 0.1667, 0.4202], ["Si", 0.3333, 0.5, 0.4202], ["Si", 0.5, 0.8333, 0.4202], ["Si", 0.5, 0.3333, 0.4202], ["Si", 0.6667, 0.6667, 0.4202], ["Si", 0.8333, 0.0, 0.4202], ["Si", 0.6667, 0.1667, 0.4202], ["Si", 0.8333, 0.5, 0.4202], ["Si", 0.0, 0.8333, 0.4202], ["Si", 0.0, 0.3333, 0.4202], ["C", 1.0, 0.5, 0.407], ["C", 0.1667, 0.8333, 0.407], ["C", 0.0, 0.0, 0.407], ["C", 0.1667, 0.3333, 0.407], ["C", 0.3333, 0.6667, 0.407], ["C", 0.3333, 0.1667, 0.407], ["C", 0.5, 0.5, 0.407], ["C", 0.6667, 0.8333, 0.407], ["C", 0.5, 1.0, 0.407], ["C", 0.6667, 0.3333, 0.407], ["C", 0.8333, 0.6667, 0.407], ["C", 0.8333, 0.1667, 0.407], ["Si", 1.0, 0.5, 0.3669], ["Si", 0.1667, 0.8333, 0.3669], ["Si", 0.0, 0.0, 0.3669], ["Si", 0.1667, 0.3333, 0.3669], ["Si", 0.3333, 0.6667, 0.3669], ["Si", 0.3333, 0.1667, 0.3669], ["Si", 0.5, 0.5, 0.3669], ["Si", 0.6667, 0.8333, 0.3669], ["Si", 0.5, 1.0, 0.3669], ["Si", 0.6667, 0.3333, 0.3669], ["Si", 0.8333, 0.6667, 0.3669], ["Si", 0.8333, 0.1667, 0.3669], ["C", 0.1667, 0.6667, 0.3535], ["C", 0.3333, 0.0, 0.3535], ["C", 0.1667, 0.1667, 0.3535], ["C", 0.3333, 0.5, 0.3535], ["C", 0.5, 0.8333, 0.3535], ["C", 0.5, 0.3333, 0.3535], ["C", 0.6667, 0.6667, 0.3535], ["C", 0.8333, 0.0, 0.3535], ["C", 0.6667, 0.1667, 0.3535], ["C", 0.8333, 0.5, 0.3535], ["C", 0.0, 0.8333, 0.3535], ["C", 0.0, 0.3333, 0.3535], ["H", 0.1667, 0.6667, 0.3309], ["H", 0.3333, 0.0, 0.3309], ["H", 0.1667, 0.1667, 0.3309], ["H", 0.3333, 0.5, 0.3309], ["H", 0.5, 0.8333, 0.3309], ["H", 0.5, 0.3333, 0.3309], ["H", 0.6667, 0.6667, 0.3309], ["H", 0.8333, 0.0, 0.3309], ["H", 0.6667, 0.1667, 0.3309], ["H", 0.8333, 0.5, 0.3309], ["H", 0.0, 0.8333, 0.3309], ["H", 0.0, 0.3333, 0.3309], ["Si", 0.0022, 0.5015, 0.9994], ["Si", 0.1672, 0.8282, 0.0008], ["Si", 0.9995, 0.0016, 0.9988], ["Si", 0.163, 0.3337, 0.0003], ["Si", 0.3287, 0.6626, 0.0025], ["Si", 0.3319, 0.1676, 0.9974], ["Si", 0.5001, 0.5052, 0.9986], ["Si", 0.6669, 0.8343, 0.0002], ["Si", 0.4997, 0.9997, 0.0077], ["Si", 0.6672, 0.3358, 0.9966], ["Si", 0.8392, 0.6736, 0.9987], ["Si", 0.8365, 0.1677, 0.0003], ["C", 0.1647, 0.6645, 0.0149], ["C", 0.3329, 0.0013, 0.0128], ["C", 0.167, 0.1674, 0.0126], ["C", 0.3329, 0.4983, 0.0139], ["C", 0.4992, 0.8322, 0.0142], ["C", 0.4999, 0.3348, 0.011], ["C", 0.6678, 0.6686, 0.0128], ["C", 0.8327, 0.0001, 0.0132], ["C", 0.6676, 0.1686, 0.0122], ["C", 0.8335, 0.5006, 0.0117], ["C", 0.0047, 0.8376, 0.0132], ["C", 0.9981, 0.3343, 0.014], ["Si", 0.1651, 0.6654, 0.054], ["Si", 0.3324, 0.0007, 0.0538], ["Si", 0.167, 0.1669, 0.0527], ["Si", 0.3332, 0.4988, 0.0535], ["Si", 0.5002, 0.8327, 0.0544], ["Si", 0.5001, 0.3343, 0.0521], ["Si", 0.6672, 0.6667, 0.0529], ["Si", 0.834, 0.9999, 0.0532], ["Si", 0.6677, 0.1683, 0.0536], ["Si", 0.833, 0.5002, 0.0523], ["Si", 0.0005, 0.8339, 0.053], ["Si", 0.9999, 0.3337, 0.0534], ["C", 0.1667, 0.5, 0.0665], ["C", 0.3333, 0.8333, 0.0665], ["C", 0.1667, 1.0, 0.0665], ["C", 0.3333, 0.3333, 0.0665], ["C", 0.5, 0.6667, 0.0665], ["C", 0.5, 0.1667, 0.0665], ["C", 0.6667, 0.5, 0.0665], ["C", 0.8333, 0.8333, 0.0665], ["C", 0.6667, 1.0, 0.0665], ["C", 0.8333, 0.3333, 0.0665], ["C", 0.0, 0.6667, 0.0665], ["C", 0.0, 0.1667, 0.0665], ["Si", 0.1667, 0.5, 0.1066], ["Si", 0.3333, 0.8333, 0.1066], ["Si", 0.1667, 1.0, 0.1066], ["Si", 0.3333, 0.3333, 0.1066], ["Si", 0.5, 0.6667, 0.1066], ["Si", 0.5, 0.1667, 0.1066], ["Si", 0.6667, 0.5, 0.1066], ["Si", 0.8333, 0.8333, 0.1066], ["Si", 0.6667, 1.0, 0.1066], ["Si", 0.8333, 0.3333, 0.1066], ["Si", 0.0, 0.6667, 0.1066], ["Si", 0.0, 0.1667, 0.1066], ["C", 0.1667, 0.6667, 0.1199], ["C", 0.3333, 0.0, 0.1199], ["C", 0.1667, 0.1667, 0.1199], ["C", 0.3333, 0.5, 0.1199], ["C", 0.5, 0.8333, 0.1199], ["C", 0.5, 0.3333, 0.1199], ["C", 0.6667, 0.6667, 0.1199], ["C", 0.8333, 0.0, 0.1199], ["C", 0.6667, 0.1667, 0.1199], ["C", 0.8333, 0.5, 0.1199], ["C", 0.0, 0.8333, 0.1199], ["C", 0.0, 0.3333, 0.1199], ["Si", 0.1667, 0.6667, 0.1599], ["Si", 0.3333, 0.0, 0.1599], ["Si", 0.1667, 0.1667, 0.1599], ["Si", 0.3333, 0.5, 0.1599], ["Si", 0.5, 0.8333, 0.1599], ["Si", 0.5, 0.3333, 0.1599], ["Si", 0.6667, 0.6667, 0.1599], ["Si", 0.8333, 0.0, 0.1599], ["Si", 0.6667, 0.1667, 0.1599], ["Si", 0.8333, 0.5, 0.1599], ["Si", 0.0, 0.8333, 0.1599], ["Si", 0.0, 0.3333, 0.1599], ["C", 1.0, 0.5, 0.1731], ["C", 0.1667, 0.8333, 0.1731], ["C", 0.0, 0.0, 0.1731], ["C", 0.1667, 0.3333, 0.1731], ["C", 0.3333, 0.6667, 0.1731], ["C", 0.3333, 0.1667, 0.1731], ["C", 0.5, 0.5, 0.1731], ["C", 0.6667, 0.8333, 0.1731], ["C", 0.5, 1.0, 0.1731], ["C", 0.6667, 0.3333, 0.1731], ["C", 0.8333, 0.6667, 0.1731], ["C", 0.8333, 0.1667, 0.1731], ["Si", 1.0, 0.5, 0.2132], ["Si", 0.1667, 0.8333, 0.2132], ["Si", 0.0, 0.0, 0.2132], ["Si", 0.1667, 0.3333, 0.2132], ["Si", 0.3333, 0.6667, 0.2132], ["Si", 0.3333, 0.1667, 0.2132], ["Si", 0.5, 0.5, 0.2132], ["Si", 0.6667, 0.8333, 0.2132], ["Si", 0.5, 1.0, 0.2132], ["Si", 0.6667, 0.3333, 0.2132], ["Si", 0.8333, 0.6667, 0.2132], ["Si", 0.8333, 0.1667, 0.2132], ["C", 0.1667, 0.6667, 0.2265], ["C", 0.3333, 0.0, 0.2265], ["C", 0.1667, 0.1667, 0.2265], ["C", 0.3333, 0.5, 0.2265], ["C", 0.5, 0.8333, 0.2265], ["C", 0.5, 0.3333, 0.2265], ["C", 0.6667, 0.6667, 0.2265], ["C", 0.8333, 0.0, 0.2265], ["C", 0.6667, 0.1667, 0.2265], ["C", 0.8333, 0.5, 0.2265], ["C", 0.0, 0.8333, 0.2265], ["C", 0.0, 0.3333, 0.2265], ["H", 0.1667, 0.6667, 0.2492], ["H", 0.3333, 0.0, 0.2492], ["H", 0.1667, 0.1667, 0.2492], ["H", 0.3333, 0.5, 0.2492], ["H", 0.5, 0.8333, 0.2492], ["H", 0.5, 0.3333, 0.2492], ["H", 0.6667, 0.6667, 0.2492], ["H", 0.8333, 0.0, 0.2492], ["H", 0.6667, 0.1667, 0.2492], ["H", 0.8333, 0.5, 0.2492], ["H", 0.0, 0.8333, 0.2492], ["H", 0.0, 0.3333, 0.2492], ["O", 0.5535, 0.1159, 0.8021], ["Ca", 0.1154, 0.1463, 0.7644], ["Ca", 0.8165, 0.9885, 0.9359], ["O", 0.6674, 0.3285, 0.9623], ["Hf", 0.1128, 0.2491, 0.6996], ["O", 0.673, 0.8261, 0.6137], ["O", 0.4974, 0.7474, 0.7769], ["O", 0.1375, 0.4451, 0.6843], ["O", 0.6365, 0.0155, 0.7412], ["Hf", 0.2002, 0.6888, 0.9348], ["O", 0.2145, 0.6379, 0.7499], ["O", 0.6089, 0.1725, 0.8744], ["O", 0.5097, 0.5134, 0.6162], ["O", 0.589, 0.2827, 0.7176], ["Hf", 0.7584, 0.451, 0.6975], ["Hf", 0.9894, 0.3287, 0.9376], ["O", 0.5597, 0.4121, 0.8413], ["Ca", 0.9492, 0.3399, 0.6456], ["O", 0.1051, 0.9491, 0.6665], ["O", 0.9962, 0.5656, 0.7954], ["O", 0.1585, 0.3139, 0.6176], ["Ca", 0.6002, 0.0823, 0.6978], ["O", 0.1126, 0.923, 0.7821], ["Ca", 0.6305, 0.21, 0.758], ["Hf", 0.1576, 0.6275, 0.7069], ["O", 0.013, 0.5199, 0.6157], ["O", 0.6501, 0.8371, 0.9657], ["O", 0.0376, 0.4957, 0.9096], ["O", 0.8232, 0.1494, 0.615], ["Ca", 0.9946, 0.6365, 0.8779], ["O", 0.7753, 0.82, 0.6672], ["Hf", 0.1743, 0.4422, 0.8822], ["O", 0.9835, 0.9957, 0.6153], ["O", 0.0197, 0.2829, 0.8566], ["O", 0.7301, 0.2682, 0.668], ["Hf", 0.1498, 0.114, 0.6427], ["Ca", 0.9229, 0.8096, 0.7012], ["O", 0.7015, 0.5907, 0.7158], ["O", 0.2946, 0.5564, 0.919], ["O", 0.3295, 0.2336, 0.7847], ["O", 0.7717, 0.5644, 0.8884], ["Ca", 0.5432, 0.893, 0.8154], ["Ca", 0.3162, 0.3368, 0.936], ["O", 0.5025, 0.3495, 0.9091], ["Ca", 0.1347, 0.9535, 0.9394], ["O", 0.1358, 0.5655, 0.8524], ["Ca", 0.0244, 0.72, 0.6396], ["Hf", 0.3261, 0.0481, 0.7926], ["O", 0.8078, 0.3123, 0.8346], ["O", 0.5787, 0.4011, 0.6646], ["O", 0.1028, 0.7799, 0.7262], ["Hf", 0.8017, 0.1704, 0.867], ["Hf", 0.7821, 0.9774, 0.6422], ["O", 0.3546, 0.6977, 0.6168], ["Ca", 0.2567, 0.0071, 0.7055], ["Ca", 0.5754, 0.1769, 0.9215], ["O", 0.1473, 0.3338, 0.9661], ["Hf", 0.3805, 0.8681, 0.6434], ["O", 0.4974, 0.522, 0.9638], ["Ca", 0.4637, 0.4141, 0.7057], ["Ca", 0.5966, 0.7772, 0.6992], ["O", 0.212, 0.7353, 0.6688], ["Ca", 0.3153, 0.5043, 0.6444], ["Hf", 0.4854, 0.7004, 0.9372], ["O", 0.0223, 0.5066, 0.9644], ["O", 0.1025, 0.272, 0.912], ["O", 0.99, 0.0034, 0.9645], ["O", 0.5938, 0.93, 0.6622], ["O", 0.5116, 0.0327, 0.6148], ["O", 0.1356, 0.7934, 0.91], ["O", 0.266, 0.2524, 0.6763], ["O", 0.2187, 0.8594, 0.6147], ["O", 0.8533, 0.6922, 0.9653], ["Hf", 0.5735, 0.2353, 0.8378], ["O", 0.3886, 0.0289, 0.7506], ["O", 0.3382, 0.1735, 0.6175], ["Hf", 0.0223, 0.43, 0.8214], ["O", 0.811, 0.1768, 0.9115], ["O", 0.9421, 0.4871, 0.7147], ["O", 0.3035, 0.8347, 0.7912], ["O", 0.6822, 0.3425, 0.6125], ["Hf", 0.1107, 0.7352, 0.7703], ["Hf", 0.5553, 0.23, 0.6435], ["O", 0.0434, 0.0604, 0.7209], ["O", 0.7119, 0.9866, 0.8497], ["O", 0.4993, 0.5929, 0.6727], ["O", 0.321, 0.153, 0.9629], ["O", 0.4185, 0.0493, 0.6677], ["O", 0.9746, 0.1391, 0.6637], ["O", 0.3968, 0.7873, 0.7118], ["O", 0.6043, 0.6709, 0.9088], ["O", 0.1814, 0.8179, 0.9668], ["O", 0.3539, 0.1162, 0.8345], ["Ca", 0.3041, 0.3049, 0.8289], ["O", 0.3273, 0.6624, 0.9687], ["Hf", 0.4359, 0.8573, 0.7516], ["Hf", 0.5678, 0.502, 0.8803], ["Hf", 0.6697, 0.6116, 0.6478], ["O", 0.8415, 0.1726, 0.9658], ["O", 0.3531, 0.4539, 0.8679], ["O", 0.2441, 0.3515, 0.7328], ["O", 0.1434, 0.3666, 0.8007], ["Ca", 0.3123, 0.5137, 0.7687], ["Ca", 0.7076, 0.5335, 0.9363], ["O", 0.8458, 0.6115, 0.6685], ["O", 0.4223, 0.8422, 0.9273], ["O", 0.8192, 0.666, 0.6144]]}, "structure_after_r2scan": {"lattice_angstrom": [[9.228, 5.328, 0.0], [-9.228, 5.328, 0.0], [0.0, 0.0, 47.245]], "sites_fractional": [["Si", 0.0029, 0.5035, 0.5811], ["Si", 0.1781, 0.8384, 0.5801], ["Si", 0.9959, 0.9965, 0.5797], ["Si", 0.1635, 0.3282, 0.5823], ["Si", 0.3369, 0.6716, 0.5811], ["Si", 0.3352, 0.1682, 0.5811], ["Si", 0.5018, 0.5016, 0.581], ["Si", 0.6664, 0.8306, 0.5786], ["Si", 0.5044, 0.0076, 0.5795], ["Si", 0.6716, 0.3369, 0.5784], ["Si", 0.8302, 0.6652, 0.5799], ["Si", 0.8311, 0.1631, 0.5801], ["C", 0.1703, 0.6686, 0.567], ["C", 0.3376, 0.0054, 0.5663], ["C", 0.1664, 0.1647, 0.5678], ["C", 0.332, 0.4996, 0.5689], ["C", 0.5017, 0.8371, 0.5671], ["C", 0.5006, 0.3345, 0.5673], ["C", 0.6655, 0.6652, 0.5659], ["C", 0.8328, 0.9986, 0.566], ["C", 0.6699, 0.1691, 0.566], ["C", 0.8369, 0.503, 0.5664], ["C", 0.0032, 0.8326, 0.5681], ["C", 0.9999, 0.3328, 0.5682], ["Si", 0.1672, 0.6668, 0.5271], ["Si", 0.334, 0.0012, 0.5267], ["Si", 0.1667, 0.1664, 0.5273], ["Si", 0.3326, 0.4998, 0.5278], ["Si", 0.4999, 0.8339, 0.5269], ["Si", 0.4995, 0.3334, 0.5271], ["Si", 0.6661, 0.6658, 0.5265], ["Si", 0.8333, 0.9999, 0.5265], ["Si", 0.6673, 0.1668, 0.5265], ["Si", 0.8343, 0.5007, 0.5268], ["Si", 0.0007, 0.8329, 0.5273], ["Si", 1.0, 0.3332, 0.5276], ["C", 0.1667, 0.5, 0.5135], ["C", 0.3333, 0.8333, 0.5135], ["C", 0.1667, 1.0, 0.5135], ["C", 0.3333, 0.3333, 0.5135], ["C", 0.5, 0.6667, 0.5135], ["C", 0.5, 0.1667, 0.5135], ["C", 0.6667, 0.5, 0.5135], ["C", 0.8333, 0.8333, 0.5135], ["C", 0.6667, 1.0, 0.5135], ["C", 0.8333, 0.3333, 0.5135], ["C", 0.0, 0.6667, 0.5135], ["C", 0.0, 0.1667, 0.5135], ["Si", 0.1667, 0.5, 0.4735], ["Si", 0.3333, 0.8333, 0.4735], ["Si", 0.1667, 1.0, 0.4735], ["Si", 0.3333, 0.3333, 0.4735], ["Si", 0.5, 0.6667, 0.4735], ["Si", 0.5, 0.1667, 0.4735], ["Si", 0.6667, 0.5, 0.4735], ["Si", 0.8333, 0.8333, 0.4735], ["Si", 0.6667, 1.0, 0.4735], ["Si", 0.8333, 0.3333, 0.4735], ["Si", 0.0, 0.6667, 0.4735], ["Si", 0.0, 0.1667, 0.4735], ["C", 0.1667, 0.6667, 0.4601], ["C", 0.3333, 0.0, 0.4601], ["C", 0.1667, 0.1667, 0.4601], ["C", 0.3333, 0.5, 0.4601], ["C", 0.5, 0.8333, 0.4601], ["C", 0.5, 0.3333, 0.4601], ["C", 0.6667, 0.6667, 0.4601], ["C", 0.8333, 0.0, 0.4601], ["C", 0.6667, 0.1667, 0.4601], ["C", 0.8333, 0.5, 0.4601], ["C", 0.0, 0.8333, 0.4601], ["C", 0.0, 0.3333, 0.4601], ["Si", 0.1667, 0.6667, 0.4202], ["Si", 0.3333, 0.0, 0.4202], ["Si", 0.1667, 0.1667, 0.4202], ["Si", 0.3333, 0.5, 0.4202], ["Si", 0.5, 0.8333, 0.4202], ["Si", 0.5, 0.3333, 0.4202], ["Si", 0.6667, 0.6667, 0.4202], ["Si", 0.8333, 0.0, 0.4202], ["Si", 0.6667, 0.1667, 0.4202], ["Si", 0.8333, 0.5, 0.4202], ["Si", 0.0, 0.8333, 0.4202], ["Si", 0.0, 0.3333, 0.4202], ["C", 1.0, 0.5, 0.407], ["C", 0.1667, 0.8333, 0.407], ["C", 0.0, 0.0, 0.407], ["C", 0.1667, 0.3333, 0.407], ["C", 0.3333, 0.6667, 0.407], ["C", 0.3333, 0.1667, 0.407], ["C", 0.5, 0.5, 0.407], ["C", 0.6667, 0.8333, 0.407], ["C", 0.5, 1.0, 0.407], ["C", 0.6667, 0.3333, 0.407], ["C", 0.8333, 0.6667, 0.407], ["C", 0.8333, 0.1667, 0.407], ["Si", 1.0, 0.5, 0.3669], ["Si", 0.1667, 0.8333, 0.3669], ["Si", 0.0, 0.0, 0.3669], ["Si", 0.1667, 0.3333, 0.3669], ["Si", 0.3333, 0.6667, 0.3669], ["Si", 0.3333, 0.1667, 0.3669], ["Si", 0.5, 0.5, 0.3669], ["Si", 0.6667, 0.8333, 0.3669], ["Si", 0.5, 1.0, 0.3669], ["Si", 0.6667, 0.3333, 0.3669], ["Si", 0.8333, 0.6667, 0.3669], ["Si", 0.8333, 0.1667, 0.3669], ["C", 0.1667, 0.6667, 0.3535], ["C", 0.3333, 0.0, 0.3535], ["C", 0.1667, 0.1667, 0.3535], ["C", 0.3333, 0.5, 0.3535], ["C", 0.5, 0.8333, 0.3535], ["C", 0.5, 0.3333, 0.3535], ["C", 0.6667, 0.6667, 0.3535], ["C", 0.8333, 0.0, 0.3535], ["C", 0.6667, 0.1667, 0.3535], ["C", 0.8333, 0.5, 0.3535], ["C", 0.0, 0.8333, 0.3535], ["C", 0.0, 0.3333, 0.3535], ["H", 0.1667, 0.6667, 0.3309], ["H", 0.3333, 0.0, 0.3309], ["H", 0.1667, 0.1667, 0.3309], ["H", 0.3333, 0.5, 0.3309], ["H", 0.5, 0.8333, 0.3309], ["H", 0.5, 0.3333, 0.3309], ["H", 0.6667, 0.6667, 0.3309], ["H", 0.8333, 0.0, 0.3309], ["H", 0.6667, 0.1667, 0.3309], ["H", 0.8333, 0.5, 0.3309], ["H", 0.0, 0.8333, 0.3309], ["H", 0.0, 0.3333, 0.3309], ["Si", 0.0, 0.4993, 0.9993], ["Si", 0.1658, 0.8262, 0.0006], ["Si", 0.998, 0.9993, 0.9987], ["Si", 0.1607, 0.3316, 0.0003], ["Si", 0.3269, 0.6609, 0.0021], ["Si", 0.3299, 0.1651, 0.9975], ["Si", 0.4976, 0.5023, 0.9984], ["Si", 0.6642, 0.8314, 0.9997], ["Si", 0.4981, 0.998, 0.0075], ["Si", 0.6647, 0.3326, 0.9966], ["Si", 0.8364, 0.6706, 0.9981], ["Si", 0.8337, 0.165, 0.0004], ["C", 0.1633, 0.6627, 0.0146], ["C", 0.3313, 0.9992, 0.0128], ["C", 0.1652, 0.1657, 0.0125], ["C", 0.331, 0.4967, 0.0137], ["C", 0.4975, 0.8305, 0.0139], ["C", 0.4982, 0.3328, 0.0109], ["C", 0.6659, 0.6664, 0.0125], ["C", 0.8307, 0.9975, 0.013], ["C", 0.6659, 0.1667, 0.0125], ["C", 0.8317, 0.4989, 0.0115], ["C", 0.0025, 0.8349, 0.0128], ["C", 0.9962, 0.3324, 0.0139], ["Si", 0.1648, 0.665, 0.0538], ["Si", 0.3323, 0.0002, 0.0538], ["Si", 0.1667, 0.1667, 0.0526], ["Si", 0.3327, 0.4985, 0.0533], ["Si", 0.4998, 0.8324, 0.0543], ["Si", 0.4997, 0.334, 0.052], ["Si", 0.6669, 0.6664, 0.0526], ["Si", 0.8335, 0.9993, 0.053], ["Si", 0.6672, 0.1677, 0.0537], ["Si", 0.8327, 0.4999, 0.0521], ["Si", 0.0001, 0.8333, 0.0528], ["Si", 0.9995, 0.3333, 0.0533], ["C", 0.1667, 0.5, 0.0665], ["C", 0.3333, 0.8333, 0.0665], ["C", 0.1667, 1.0, 0.0665], ["C", 0.3333, 0.3333, 0.0665], ["C", 0.5, 0.6667, 0.0665], ["C", 0.5, 0.1667, 0.0665], ["C", 0.6667, 0.5, 0.0665], ["C", 0.8333, 0.8333, 0.0665], ["C", 0.6667, 1.0, 0.0665], ["C", 0.8333, 0.3333, 0.0665], ["C", 0.0, 0.6667, 0.0665], ["C", 0.0, 0.1667, 0.0665], ["Si", 0.1667, 0.5, 0.1066], ["Si", 0.3333, 0.8333, 0.1066], ["Si", 0.1667, 1.0, 0.1066], ["Si", 0.3333, 0.3333, 0.1066], ["Si", 0.5, 0.6667, 0.1066], ["Si", 0.5, 0.1667, 0.1066], ["Si", 0.6667, 0.5, 0.1066], ["Si", 0.8333, 0.8333, 0.1066], ["Si", 0.6667, 1.0, 0.1066], ["Si", 0.8333, 0.3333, 0.1066], ["Si", 0.0, 0.6667, 0.1066], ["Si", 0.0, 0.1667, 0.1066], ["C", 0.1667, 0.6667, 0.1199], ["C", 0.3333, 0.0, 0.1199], ["C", 0.1667, 0.1667, 0.1199], ["C", 0.3333, 0.5, 0.1199], ["C", 0.5, 0.8333, 0.1199], ["C", 0.5, 0.3333, 0.1199], ["C", 0.6667, 0.6667, 0.1199], ["C", 0.8333, 0.0, 0.1199], ["C", 0.6667, 0.1667, 0.1199], ["C", 0.8333, 0.5, 0.1199], ["C", 0.0, 0.8333, 0.1199], ["C", 0.0, 0.3333, 0.1199], ["Si", 0.1667, 0.6667, 0.1599], ["Si", 0.3333, 0.0, 0.1599], ["Si", 0.1667, 0.1667, 0.1599], ["Si", 0.3333, 0.5, 0.1599], ["Si", 0.5, 0.8333, 0.1599], ["Si", 0.5, 0.3333, 0.1599], ["Si", 0.6667, 0.6667, 0.1599], ["Si", 0.8333, 0.0, 0.1599], ["Si", 0.6667, 0.1667, 0.1599], ["Si", 0.8333, 0.5, 0.1599], ["Si", 0.0, 0.8333, 0.1599], ["Si", 0.0, 0.3333, 0.1599], ["C", 1.0, 0.5, 0.1731], ["C", 0.1667, 0.8333, 0.1731], ["C", 0.0, 0.0, 0.1731], ["C", 0.1667, 0.3333, 0.1731], ["C", 0.3333, 0.6667, 0.1731], ["C", 0.3333, 0.1667, 0.1731], ["C", 0.5, 0.5, 0.1731], ["C", 0.6667, 0.8333, 0.1731], ["C", 0.5, 1.0, 0.1731], ["C", 0.6667, 0.3333, 0.1731], ["C", 0.8333, 0.6667, 0.1731], ["C", 0.8333, 0.1667, 0.1731], ["Si", 1.0, 0.5, 0.2132], ["Si", 0.1667, 0.8333, 0.2132], ["Si", 0.0, 0.0, 0.2132], ["Si", 0.1667, 0.3333, 0.2132], ["Si", 0.3333, 0.6667, 0.2132], ["Si", 0.3333, 0.1667, 0.2132], ["Si", 0.5, 0.5, 0.2132], ["Si", 0.6667, 0.8333, 0.2132], ["Si", 0.5, 1.0, 0.2132], ["Si", 0.6667, 0.3333, 0.2132], ["Si", 0.8333, 0.6667, 0.2132], ["Si", 0.8333, 0.1667, 0.2132], ["C", 0.1667, 0.6667, 0.2265], ["C", 0.3333, 0.0, 0.2265], ["C", 0.1667, 0.1667, 0.2265], ["C", 0.3333, 0.5, 0.2265], ["C", 0.5, 0.8333, 0.2265], ["C", 0.5, 0.3333, 0.2265], ["C", 0.6667, 0.6667, 0.2265], ["C", 0.8333, 0.0, 0.2265], ["C", 0.6667, 0.1667, 0.2265], ["C", 0.8333, 0.5, 0.2265], ["C", 0.0, 0.8333, 0.2265], ["C", 0.0, 0.3333, 0.2265], ["H", 0.1667, 0.6667, 0.2492], ["H", 0.3333, 0.0, 0.2492], ["H", 0.1667, 0.1667, 0.2492], ["H", 0.3333, 0.5, 0.2492], ["H", 0.5, 0.8333, 0.2492], ["H", 0.5, 0.3333, 0.2492], ["H", 0.6667, 0.6667, 0.2492], ["H", 0.8333, 0.0, 0.2492], ["H", 0.6667, 0.1667, 0.2492], ["H", 0.8333, 0.5, 0.2492], ["H", 0.0, 0.8333, 0.2492], ["H", 0.0, 0.3333, 0.2492], ["O", 0.5329, 0.0895, 0.8021], ["Ca", 0.0942, 0.1249, 0.7643], ["Ca", 0.8164, 0.985, 0.9366], ["O", 0.6627, 0.3213, 0.9623], ["Hf", 0.1033, 0.2367, 0.6993], ["O", 0.6687, 0.8225, 0.613], ["O", 0.4796, 0.7268, 0.7779], ["O", 0.1279, 0.4312, 0.6832], ["O", 0.6213, 0.9931, 0.7403], ["Hf", 0.1927, 0.6809, 0.9349], ["O", 0.1984, 0.6165, 0.7499], ["O", 0.589, 0.147, 0.8747], ["O", 0.5058, 0.5076, 0.6158], ["O", 0.5816, 0.2689, 0.7181], ["Hf", 0.7499, 0.4377, 0.6975], ["Hf", 0.9834, 0.3218, 0.938], ["O", 0.5381, 0.3841, 0.8413], ["Ca", 0.9428, 0.3318, 0.6449], ["O", 0.0984, 0.9382, 0.6655], ["O", 0.9787, 0.54, 0.7946], ["O", 0.155, 0.3082, 0.6172], ["Ca", 0.5925, 0.0702, 0.6972], ["O", 0.0934, 0.9, 0.7805], ["Ca", 0.6148, 0.1869, 0.7583], ["Hf", 0.1506, 0.6119, 0.7061], ["O", 0.0094, 0.5136, 0.6154], ["O", 0.6452, 0.8313, 0.965], ["O", 0.0292, 0.4858, 0.9094], ["O", 0.8181, 0.142, 0.6147], ["Ca", 0.9833, 0.6248, 0.878], ["O", 0.7704, 0.8083, 0.6662], ["Hf", 0.1611, 0.4268, 0.8822], ["O", 0.9805, 0.9912, 0.6148], ["O", 0.0029, 0.2642, 0.8572], ["O", 0.723, 0.2571, 0.668], ["Hf", 0.1455, 0.1061, 0.6422], ["Ca", 0.9154, 0.7963, 0.7006], ["O", 0.694, 0.5813, 0.7148], ["O", 0.2857, 0.5479, 0.9184], ["O", 0.307, 0.2086, 0.7848], ["O", 0.757, 0.5415, 0.8877], ["Ca", 0.5177, 0.8652, 0.8169], ["Ca", 0.3091, 0.3289, 0.9366], ["O", 0.4878, 0.3298, 0.909], ["Ca", 0.134, 0.9503, 0.9392], ["O", 0.1179, 0.5451, 0.852], ["Ca", 0.019, 0.7102, 0.6394], ["Hf", 0.3053, 0.0232, 0.792], ["O", 0.7857, 0.2848, 0.8339], ["O", 0.5698, 0.3884, 0.6646], ["O", 0.0942, 0.7634, 0.7252], ["Hf", 0.7832, 0.1492, 0.867], ["Hf", 0.776, 0.9686, 0.642], ["O", 0.3502, 0.6919, 0.6162], ["Ca", 0.246, 0.9961, 0.7047], ["Ca", 0.5663, 0.1612, 0.9223], ["O", 0.1432, 0.3303, 0.9661], ["Hf", 0.3738, 0.86, 0.6426], ["O", 0.4925, 0.5156, 0.9635], ["Ca", 0.4552, 0.4025, 0.7054], ["Ca", 0.5939, 0.7628, 0.6991], ["O", 0.2081, 0.7249, 0.6688], ["Ca", 0.3103, 0.4994, 0.6438], ["Hf", 0.4785, 0.6924, 0.9367], ["O", 0.0191, 0.5027, 0.9642], ["O", 0.0931, 0.2599, 0.9123], ["O", 0.9901, 0.0001, 0.9643], ["O", 0.5864, 0.9185, 0.662], ["O", 0.5063, 0.0259, 0.6145], ["O", 0.1225, 0.7815, 0.9103], ["O", 0.2578, 0.2398, 0.6766], ["O", 0.2128, 0.8529, 0.6144], ["O", 0.8467, 0.6852, 0.9644], ["Hf", 0.5512, 0.2071, 0.8381], ["O", 0.3757, 0.0079, 0.7503], ["O", 0.3335, 0.1671, 0.6171], ["Hf", 0.0014, 0.4055, 0.8216], ["O", 0.8019, 0.166, 0.9113], ["O", 0.9332, 0.4705, 0.7144], ["O", 0.2828, 0.8111, 0.7908], ["O", 0.6758, 0.337, 0.6127], ["Hf", 0.0918, 0.7102, 0.7693], ["Hf", 0.5488, 0.2194, 0.6431], ["O", 0.0323, 0.0459, 0.72], ["O", 0.6955, 0.9664, 0.8492], ["O", 0.4939, 0.5819, 0.6721], ["O", 0.3181, 0.1484, 0.9631], ["O", 0.411, 0.0386, 0.6676], ["O", 0.9684, 0.1304, 0.6634], ["O", 0.3855, 0.7535, 0.7127], ["O", 0.5881, 0.6497, 0.908], ["O", 0.1799, 0.8154, 0.9664], ["O", 0.3315, 0.0883, 0.8342], ["Ca", 0.2826, 0.2771, 0.8294], ["O", 0.3239, 0.6582, 0.9682], ["Hf", 0.4214, 0.8347, 0.7517], ["Hf", 0.5524, 0.4796, 0.8801], ["Hf", 0.6638, 0.5989, 0.6473], ["O", 0.8357, 0.1668, 0.9658], ["O", 0.3384, 0.4362, 0.8672], ["O", 0.2329, 0.3364, 0.7327], ["O", 0.1187, 0.3391, 0.8006], ["Ca", 0.2933, 0.4914, 0.7693], ["Ca", 0.6964, 0.5227, 0.9364], ["O", 0.8394, 0.5956, 0.6681], ["O", 0.4162, 0.8351, 0.9261], ["O", 0.8161, 0.6613, 0.6142]]}, "definitions": "The barrier for holes is the channel's valence edge less the insulator's, and that for electrons is the insulator's conduction edge less the channel's. By our own rule, the glass's valence edge passes over one filled level for every 20 anions, which in oxides usually puts it 0.2 to 0.7 eV under the highest, and with nitrogen can put it further. Its conduction edge passes over up to as many empty levels that are spread over fewer than ten atoms.", "run_times": ["r²SCAN and HSE06 on the channel's crystal (8 atoms): 8 s on 16 vCPUs (Intel Xeon).", "melt, quench and vibrations of the glass with PET-MAD, 6 runs (105 atoms): 2,150 to 2,675 s each on 4 vCPUs (AMD EPYC).", "r²SCAN relaxation of the glass in the DFT code, 6 runs (105 atoms): 153 to 1,442 s each on 16 vCPUs (AMD EPYC, Intel Xeon).", "levels of the glass in the DFT code, once with HSE06 and twice with dielectric-dependent PBE0, 6 runs (105 atoms): 426 to 1,017 s each on 16 vCPUs (AMD EPYC, Intel Xeon).", "melt and quench of the insulator on the channel with PET-MAD, 10 runs (275 atoms): 620 to 1,022 s each on 16 vCPUs (AMD EPYC, Intel Xeon).", "r²SCAN relaxation of the stack in the DFT code, 10 runs (371 atoms): 249 to 514 s each on 16 vCPUs (AMD EPYC, Intel Xeon)."]}